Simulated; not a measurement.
{"formula": "TeO2", "space_group": "P2_12_12_1", "property": "band gap under pressure", "method": {"name": "r²SCAN, from cells of slightly less and more volume with the shape and atoms relaxed, at 0 K", "program": "dft", "known_error": "In our tests of r²SCAN on nine mostly stiff crystals without moments, the gap's dE/d ln V was on average 1.0 eV from the measured one and its dE/dP 7 meV per GPa, though a soft crystal's error per GPa can be many times that."}, "notes": ["The slopes leave out spin–orbit coupling, which can change them.", "The remaining notes are on the crystal's structure and ground state.", "The gap in r²SCAN is typically 20 to 30% too narrow, by our tests.", "With spin–orbit coupling a gap in r²SCAN is usually too narrow, so it needn't be nearer the real one than the gap without."], "caution": "Some of these results are doubtful; see the notes after them.", "structure": {"cell": {"a": 4.433, "b": 4.884, "c": 8.785}, "sites": [["Te", "4a", 0.1186, 0.0322, 0.3975], ["O", "4a", 0.1709, 0.2465, 0.2246], ["O", "4a", 0.2253, 0.3572, 0.5397]], "relaxed_in": "r²SCAN", "starting_structure": "a measured one from the Crystallography Open Database"}, "values": {"gap_slope_with_pressure_meV_per_GPa": 14.7, "gap_slope_with_log_volume_eV": -0.41, "least_direct_gap_slope_with_log_volume_eV": 0.83, "hydrostatic_bulk_modulus_GPa": 27.6}, "measured": ["Measured on TeO2 (P43212): bulk modulus 48.7 GPa (single crystal, resonant ultrasound down to 10 K).", "Measured on TeO2 (paratellurite, P41212): bulk modulus 44.4 GPa (powder, isothermal, diamond anvil cell XRD).", "Measured on TeO2 (tetragonal, P41212): bulk modulus 43.73 GPa (298 K, adiabatic, Hill average from single-crystal constants, ultrasonic pulse)."], "ground_state": {"method": "r²SCAN", "program": "dft", "energy_above_hull_meV_per_atom": 0, "band_gap_eV": 3.49, "band_gap_with_spin_orbit_eV": 3.36, "magnetic_order": "none"}, "notes_on_the_results": {"notes": ["With 2% less and more volume (steps of 0.02 in ln V), and the shape and atoms relaxed, the pressure changes by +0.59 and −0.51 GPa, which is a bulk modulus of 27.6 GPa. Each 1% of volume changes a by 0.38%, b by 0.30% and c by 0.32%.", "The r²SCAN gap changes by +10 meV when squeezed and by −6 meV when stretched, so dE/d ln V is −0.41 eV and dE/dP is 14.7 meV per GPa.", "The least direct gap changes by −16 meV when squeezed and by +17 meV when stretched, so its dE/d ln V is 0.83 eV and its dE/dP is −30.2 meV per GPa.", "A slope of under 1 eV in the volume is within the method's error, so even its sign is unsure."]}, "run_times": {"this_property": ["r²SCAN relaxation in a fixed cell, 8 runs (12 atoms, 216 k-points): from 8 s (1 step) to 45 s (6 steps) on 16 vCPUs, summing to 3.0 min.", "r²SCAN single point with band energies, 3 runs (12 atoms, 48 k-points): from 21 s (bands at 53 k-points) to 24 s (bands at 52 k-points) on 4 vCPUs (Intel Xeon), summing to 67 s.", "Together these used 53 vCPU-minutes."]}}